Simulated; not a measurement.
{"formula": "BaMn2As2", "space_group": "I4/mmm", "property": "sound speeds, the Debye temperature, and rough estimates of the thermal conductivity", "method": {"name": "Christoffel's equation for sound, starting from the crystal as relaxed in vdW-DF-cx", "program": "VASP 6.6.1", "run_in": "vdW-DF-cx", "by_quantity": ["Debye temperature, longitudinal speed of sound, transverse speed of sound: vdW-DF-cx, from the elastic constants"], "in_general": "The elastic constants, from strained cells in the ground state's own method, give the speeds and the Debye temperature. Cahill's model gives the conductivity of a glass, and Slack's formula a rough one for the crystal, with no scattering calculated and the anharmonicity guessed from Poisson's ratio. In our test on 51 measured crystals, with r²SCAN's elastic constants, Slack's was typically off by a factor of 2.6, either way. The ground state's own program gives the stresses. Our own scripts fit the elastic constants to them, and apply the published formulas."}, "values": {"longitudinal_sound_speed_of_a_polycrystal_in_km/s": 4.02, "shear_sound_speed_of_a_polycrystal_in_km/s": 2.36, "Debye_mean_of_the_sound_speeds_in_km/s": 2.61, "highest_sound_speed_in_any_direction_in_km/s": 4.17, "lowest_sound_speed_in_any_direction_in_km/s": 2.1, "acoustic_impedance_of_a_polycrystal_in_MRayl": 25.0, "Debye_temperature_from_the_elastic_constants_in_K": 280, "least_lattice_thermal_conductivity_at_300_K_by_Cahill's_model_in_W/(m_K)": 0.6, "lattice_thermal_conductivity_at_300_K_by_Slack's_formula_in_W/(m_K)": null}, "structure": {"cell": {"a": 4.03, "c": 13.087}, "sites": [["Ba", "2a", 0, 0, 0], ["Mn", "4d", 0, 0.5, 0.25], ["As", "4e", 0, 0, 0.3589]], "relaxed_in": "vdW-DF-cx", "starting_structure": "a calculated one from the Materials Project"}, "notes_on_the_results": {"notes": ["Sound, from the elastic constants by VASP's vdW-DF-cx: in a polycrystal 4.02 km/s lengthwise and 2.36 in shear, from a bulk modulus of 54.4 GPa, a shear modulus of 34.6 GPa and a density of 6.21 g/cm³. Its acoustic impedance is 25.0 MRayl.", "The three waves' speeds in km/s are 4.17, 2.52 and 2.38 along a; 3.61, 2.38 and 2.38 along c. Over all directions they range from 2.10 to 4.17.", "Debye temperature: 280 K, from a mean speed of 2.61 km/s, which is over the single crystal's directions and weights the slowest waves most.", "Cahill's model gives 0.60 W/(m K) at 300 K for the conductivity that its lattice would have as a glass, which is roughly the least that it could have.", "In vdW-DF-cx it is a metal, whose electrons carry and scatter heat, so Slack's estimate is left out."]}, "run_times": {"this_calculation": ["The learned potential PET-OMat, finite-difference Hessian to precondition DFT's relaxation, 5 runs (5 atoms): 10 to 12 s each on 4 vCPUs (Intel Xeon), summing to 52 s.", "VASP, vdW-DF-cx relaxation in a fixed cell for the elastic constants, 5 runs (5 atoms, 17×17×17 k-mesh, spin-polarised): from 11 min (2 steps) to 2.5 h (4 steps) on 16 vCPUs (Intel Xeon), summing to 6.9 h.", "Together these used 110 vCPU-hours."]}}